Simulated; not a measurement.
{"formula": "NiAuZn2", "space_group": "P4/mmm", "property": "relaxed structure and formation energy", "method": {"name": "r²SCAN", "program": "dft", "known_error": "On alloys and other crystals with few anions or none in our tests, it missed measured formation enthalpies by 0.05 eV per atom and volumes by 1.5% on average. Its competing phases and elements may have used any of our builds. Put on one zero, their energies agreed within 0.13 meV per atom in nine of ten, but about one magnetic run in fifty ended in another state."}, "notes": ["A learned potential took the relaxation's first steps, and DFT finished it. No distortion of lower symmetry was looked for, except any that an order of spins or orbitals brings, so the crystal may be unstable against one.", "The values with spin–orbit coupling rest on a further run, with no atom moved. All the others leave it out.", "The hull is built from a list of measured and predicted phases of these elements, in the same method. Most of those were relaxed by a learned potential and then loosely by DFT, which in a few left the potential's cell as it was.", "In our tests the cohesive energies of 22 transition metals missed by 0.4 eV per atom on average, and a compound carries its elements' errors in proportion.", "The states at the Fermi level are averaged over about 0.1 eV.", "The formation energy is relative to ferromagnetic fcc Ni, fcc Au and hcp Zn."], "structure": {"cell": {"a": 2.979, "c": 6.12}, "sites": [["Ni", "1a", 0, 0, 0], ["Au", "1b", 0, 0, 0.5], ["Zn", "2h", 0.5, 0.5, 0.2171]], "relaxed_in": "r²SCAN", "before_relaxation": {"source": "a calculated one from the Alexandria database", "space_group": "Pmmm", "cell": {"a": 2.873, "b": 3.41, "c": 5.796}, "sites": [["Ni", "1a", 0, 0, 0], ["Au", "1c", 0, 0, 0.5], ["Zn", "2t", 0.5, 0.5, 0.2212]]}}, "values": {"formation_energy_eV_per_atom": -0.214, "energy_above_hull_meV_per_atom": 29, "cohesive_energy_eV_per_atom": 2.97, "band_gap_eV": 0.0, "states_at_fermi_level_per_eV_per_atom": 0.38, "unenhanced_sommerfeld_coefficient_mJ_per_K2_per_mol_of_atoms": 0.9, "density_g_per_cm3": 11.82, "volume_Å3_per_atom": 13.58, "magnetic_order": "none", "formation_energy_with_spin_orbit_eV_per_atom": -0.219, "band_gap_with_spin_orbit_eV": 0.0, "states_at_fermi_level_with_spin_orbit_per_eV_per_atom": 0.39, "dimensions_of_bonding": 3, "is_polar": false, "nearest_neighbours_Å": {"Ni–Zn": 2.49, "Au–Zn": 2.73}, "neighbours": {"Ni": "8 Zn at 2.49 Å, 4 Ni at 2.98 Å and 2 Au at 3.06 Å", "Au": "8 Zn at 2.73 Å, 4 Au at 2.98 Å and 2 Ni at 3.06 Å", "Zn": "4 Ni at 2.49 Å, 5 Zn (1 at 2.66 and 4 at 2.98 Å) and 4 Au at 2.73 Å"}, "lowest_mixture_of_other_formulas": [{"formula": "NiZn", "space_group": "P4/mmm", "share_of_atoms": 0.5, "formation_energy_eV_per_atom": -0.254, "structure_is_from": "the Materials Project"}, {"formula": "AuZn", "space_group": "P2_13", "share_of_atoms": 0.5, "formation_energy_eV_per_atom": -0.232, "structure_is_by_analogy": true}], "energy_above_that_mixture_meV_per_atom": 29}, "notes_on_the_results": {"notes": ["The crystal's relaxation began in space group Pmmm with 4 atoms in the primitive cell, and ended within 0.03 Å of the higher symmetry of space group P4/mmm.", "The AuZn in the mixture lies 10 meV per atom below a measured form, which is in space group Pm-3m (COD 1510322).", "Another structure of this formula, one built by analogy in space group Fm-3m, lies 37 meV per atom above the crystal.", "No lower state came from starting with parallel or opposed spins."]}, "run_times": {"relaxation_and_ground_state": ["The learned potential PET-OMat, first guess at the structure, which DFT may not use (4 atoms): 6 s on 4 vCPUs (Intel Xeon).", "r²SCAN single point, 12 runs: from 6 s (4 atoms, 576 k-points, light settings) to 19 s (8 atoms, 288 k-points, spin-polarised, light settings) on 4 vCPUs (AMD EPYC), summing to 2.4 min.", "r²SCAN relaxation, 3 runs (4 atoms): from 17 s (700 k-points, spin-polarised, 12 steps) to 30 s (3,808 k-points, 10 steps) on 16 vCPUs (AMD EPYC), summing to 66 s.", "r²SCAN relaxation (4 atoms, 700 k-points, 9 steps): 23 s on 4 vCPUs (AMD EPYC).", "r²SCAN single point with band energies (4 atoms, 800 k-points, bands at 600 k-points): 15 s on 4 vCPUs (AMD EPYC).", "r²SCAN single point with density of states (4 atoms, 2,744 k-points): 22 s on 4 vCPUs (AMD EPYC).", "r²SCAN+SOC single point with density of states (4 atoms, 2,744 k-points): 25 s on 16 vCPUs (AMD EPYC).", "Together these used 38 vCPU-minutes."]}}